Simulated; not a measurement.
{"formula": "Sc12Ni6Pd", "space_group": "Im-3", "property": "Bader charges", "method": {"name": "r²SCAN, with Bader's analysis of the density", "program": "our DFT code", "known_error": "In our tests on over 100 crystals, our DFT code's and VASP's mean charges of an element differed by 0.01 e in the median, and by about 0.3 e at most, in perchlorates, where our DFT code's match a calculation with all the electrons."}, "notes": ["A Bader charge is not an oxidation state: in a salt it's usually smaller, and in an alloy it also counts how the atoms share the space.", "Our own script averages the atoms' charges, and gives any maximum of the density on a bond between two like atoms of a non-metal or metalloid to those atoms.", "Electrons between the atoms, as in an electride, count as an atom's unless the density has a maximum there."], "caution": "The crystal's structure or ground state is in some doubt; see the notes after the results.", "structure": {"cell": {"a": 8.929}, "sites": [["Sc", "24g", 0, 0.1858, 0.2951], ["Ni", "12e", 0.1319, 0, 0.5], ["Pd", "2a", 0, 0, 0]], "relaxed_in": "r²SCAN", "starting_structure": "a calculated one from the Alexandria database"}, "values": {"mean_charges_e": {"Sc": 1.26, "Ni": -1.89, "Pd": -2.83}, "mean_basin_volumes_Å3": {"Sc": 13.9, "Ni": 23.8, "Pd": 38.1}, "electrons_outside_the_atoms_per_formula_unit": 0.91}, "ground_state": {"method": "r²SCAN", "program": "our DFT code", "energy_above_hull_meV_per_atom": 50, "magnetic_order": "ferromagnetic"}, "notes_on_the_results": {"notes": ["The density has maxima away from the nuclei, whose 0.91 electrons per formula unit belong to no atom.", "The basins leave out 2% of the cell, where the density is under 0.001 electrons per bohr³ or belongs to no atom.", "The remaining notes are on the crystal's structure and ground state.", "DFT often gives a metal weak moments that the real one lacks, so this one's may not be real."]}, "run_times": {"this_property": ["Our DFT code, r²SCAN single point with Bader charges (19 atoms, 256 k-points, spin-polarised): 67 s on 16 vCPUs (Intel Xeon)."]}}